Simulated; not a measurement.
{"formula": "SrPdGa2", "space_group": "R-3m", "property": "electric field gradients and quadrupole couplings", "method": {"name": "r²SCAN", "program": "our DFT code", "known_error": "In our tests on 74 crystals, none a known magnet or with a U, 83 quadrupole couplings lay typically 10% from the measured ones, but small ones can be far off, and in four salts with nearly degenerate d orbitals Fe's Mössbauer splittings were mostly 1.6 to 3 times too large."}, "notes": ["The gradients are for atoms at rest. Vzz is the tensor's principal value of largest size. A coupling is the size of eQVzz/h, for the isotope's tabulated quadrupole moment Q (Stone, IAEA, INDC(NDS)-0833, 2021).", "The gradient at Pd is what is left of large parts that cancel. In our repeats of gradients over 0.3 × 10²¹ V/m² that passed our other checks, our DFT code's and VASP's sizes differed by over a quarter at 3 of 36 sites of Pd and 12 of 55 of Pt.", "The gradients are those of the magnetic state, whose order, uneven filling of the orbitals or slight distortion can give a site a gradient or an asymmetry that the structure's symmetry forbids. Where it makes a site's atoms differ, the largest is given. An NQR line leaves out the hyperfine field of that order, which would split it."], "caution": "Some of these results are doubtful; see the notes after them.", "structure": {"cell": {"a": 4.315, "c": 16.819}, "sites": [["Sr", "3a", 0, 0, 0], ["Pd", "3b", 0, 0, 0.5], ["Ga", "6c", 0, 0, 0.2033]], "relaxed_in": "r²SCAN", "starting_structure": "a calculated one from the Alexandria database"}, "values": {"sites": {"Sr": {"Vzz_1e21_V_per_m2": -1.93, "asymmetry": 0.0, "isotope": "87Sr", "quadrupole_coupling_size_MHz": 14.2, "highest_NQR_line_MHz": 2.37}, "Pd": {"Vzz_1e21_V_per_m2": 5.04, "asymmetry": 0.0, "isotope": "105Pd", "quadrupole_coupling_size_MHz": 80.4, "highest_NQR_line_MHz": 24.1}, "Ga": {"Vzz_1e21_V_per_m2": 6.95, "asymmetry": 0.0, "Vzz_axis": "along c", "isotope": "69Ga", "quadrupole_coupling_size_MHz": 28.7, "highest_NQR_line_MHz": 14.4}}}, "ground_state": {"method": "r²SCAN", "program": "our DFT code", "energy_above_hull_meV_per_atom": 83, "magnetic_order": "ferromagnetic"}, "notes_on_the_results": {"notes": ["By Löwdin's projections, Ga's p orbital along the axis of Vzz holds 0.71 electrons, and the two across it 0.76 each on average. These counts move charge from anions to cations, so they compare only between sites with like neighbours, and to about 0.03 electron. In our tests an imbalance of under 0.2 electron followed the gradient poorly.", "At Sr and Pd, a coarser mesh of k-points may change the gradient by up to a quarter, or by 0.04 × 10²¹ V/m² where it is small.", "The remaining notes are on the crystal's structure and ground state.", "Another structure of this formula, one built by analogy with a form of SrPdIn₂, in space group Cmcm, lies 42 meV per atom below the crystal.", "DFT often gives a metal weak moments that the real one lacks, so this one's may not be real."]}, "run_times": {"this_property": ["Our DFT code, r²SCAN single point with electric field gradients, 2 runs (4 atoms, spin-polarised): 36 s (5,324 k-points) and 83 s (12,544 k-points) on 16 vCPUs.", "Our DFT code, r²SCAN single point (4 atoms, 2,560 k-points, spin-polarised): 43 s on 16 vCPUs (Intel Xeon).", "Together these used 43 vCPU-minutes."]}}